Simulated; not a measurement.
{"formula": "NbCrIr2", "space_group": "P4/mmm", "property": "magnetic ground state among collinear orders", "method": {"name": "r²SCAN", "program": "dft", "known_error": "On metals of V to Ni other than oxides and halides in our tests, it told rightly whether a magnet has a net moment or is an antiferromagnet in 82 of 96, made strong magnets' net moments 14% too large on average, and gave moments to 13 of 22 that have no magnetic order. Its competing phases and elements may have used any of our builds. Put on one zero, their energies agreed within 0.13 meV per atom in nine of ten, but about one magnetic run in fifty ended in another state."}, "notes": ["The moments are spins alone, and a site's is that within a sphere whose radius is about 0.4 of its atom's shortest bond.", "The values with spin–orbit coupling rest on a further run, with no atom moved and the spins started along c. All the others leave it out.", "r²SCAN puts the magnetic metals Cr, Fe and Co too low in energy beside many of their compounds, so one that has been made can seem unstable, most of all where that element is among its competing phases.", "Plain r²SCAN's moments in the antiferromagnetic metals that we tested were about right where the measured ones are large, but 1 to 2 μB too high where those are about 2 μB or less. Plain r²SCAN also gives moments, small or large, to many metals that have no magnetic order."], "caution": "Some of these results are doubtful; see the notes after them.", "structure": {"cell": {"a": 3.994, "c": 3.726}, "sites": [["Nb", "1a", 0, 0, 0], ["Cr", "1c", 0.5, 0.5, 0], ["Ir", "2e", 0, 0.5, 0.5]], "relaxed_in": "r²SCAN", "starting_structure": "a calculated one from the Alexandria database"}, "values": {"magnetic_order": "antiferromagnetic", "kind_of_order_is_decided_in_this_method": true, "net_moment_μB_per_formula_unit": 0.0, "site_moments_μB": {"Cr": [2.86, -2.86]}, "with_spin_orbit": {"sizes_of_spin_moments_μB": {"Cr": 2.84}}, "without_it_on_the_same_k_points": {"sizes_of_spin_moments_μB": {"Cr": 2.86}}, "list_of_orders": [{"order": "the ground state's order (spins opposed in none of the Cr–Cr pairs at 3.74 Å and half at 3.98 Å)", "energy_meV_per_magnetic_atom": -56}, {"order": "spins opposed in all of the Cr–Cr pairs at 3.74 Å and all at 3.98 Å", "energy_meV_per_magnetic_atom": -48}, {"order": "parallel spins", "energy_meV_per_magnetic_atom": 0}, {"order": "spins opposed in all of the Cr–Cr pairs at 3.74 Å and half at 3.98 Å", "energy_meV_per_magnetic_atom": 39}]}, "ground_state": {"method": "r²SCAN", "program": "dft", "energy_above_hull_meV_per_atom": 25}, "notes_on_the_results": {"notes": ["By their coarse meshes of k-points, the list's energies can be several meV off.", "Spins are parallel out to 3.73 Å, and opposed in half of the Cr–Cr pairs at 3.99 Å and in half at 5.46 Å. The spins form alternating (100) layers, 4.0 Å apart.", "This is the lowest state found from seven collinear starts. The list's distances and energies, per Cr, are from rougher runs with fewer k-points, on the structure relaxed from parallel spins. With the two compared states relaxed and with the full k-points, this state lies 64 meV per Cr below parallel spins. The list leaves out further states, from +78 up.", "In its magnetic order, a distortion strains the crystal by up to 0.4%, which is averaged out in the structure that is given."]}}